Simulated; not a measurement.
{"formula": "SrAs2O4", "space_group": "C2", "property": "surface energy and band edges", "of": {"face": "(4 0 -1)", "termination": "As, with O at 0.48 Å, O at 0.92 Å, O at 1.25 Å, As at 1.38 Å, Sr at 2.52 Å, O at 2.99 Å and As at 3.70 Å beneath it as cut"}, "method": {"name": "r²SCAN+rVV10 on a slab, with HSE06 for the band edges that are marked so", "program": "dft", "known_error": "In our tests on ten faces, ionisation energies were on average 0.4 eV off in HSE06 and 0.8 in r²SCAN, and up to 1.1 and 1.7 too low (MgO), and seven faces' affinities 0.3 and 0.4 eV off on average, and up to 0.9 and 1.2; the surface energy is untested."}, "notes": ["The band edges are the crystal's own, and leave out the face's states in the gap.", "Layers, chains or molecules can stay where the learned potential left them, with forces under the limit, so the outer atoms' moves are unsure.", "The cut isn't flat, but goes round some atoms.", "The cut breaks 3.0 Sr–O (2.44 Å) bonds per nm², for the two new faces together.", "The slab is bare and stoichiometric. A learned potential (PET-OMat) chose its cut and starting positions, from which r²SCAN+rVV10 relaxed it, with its middle held. A reconstruction may have been missed.", "The remaining notes are on the crystal's structure and ground state.", "The gap in r²SCAN+rVV10 is typically 20 to 30% too narrow, by our tests."], "caution": "The crystal's structure or ground state is in some doubt; see the notes after the results.", "structure": {"cell": {"a": 17.57, "b": 4.435, "c": 6.315, "beta": 93.12}, "sites": [["Sr", "4c", 0.2462, 0, 0.2501], ["As", "4c", 0.0954, 0.4641, 0.4253], ["As", "4c", 0.0915, 0.9651, 0.7835], ["O", "4c", 0.1049, 0.5706, 0.7074], ["O", "4c", 0.1067, 0.0702, 0.5047], ["O", "4c", 0.1821, 0.0103, 0.8969], ["O", "4c", 0.1896, 0.5083, 0.3677]], "relaxed_in": "r²SCAN+rVV10", "starting_structure": "a guess, made by putting other elements into another crystal's structure, and relaxing or resizing it with learned potentials", "slab": {"atoms": 70, "thickness_A": 18.5, "surface_cell": {"a": 4.43, "b": 15.15, "gamma": 81.6}}}, "values": {"surface_energy_J_per_m2": 0.31, "ionisation_energy_eV": 6.22, "electron_affinity_eV": 2.06, "ionisation_energy_hse06_eV": 6.72, "electron_affinity_hse06_eV": 1.62, "gap_at_face_eV": 4.0, "filled_surface_states_above_valence_top_eV": 0.15, "tensile_surface_stress_averaged_over_directions_N_per_m": 0.2, "outer_atoms_move_out_from_slab_middle_A": {"As": -0.04}}, "ground_state": {"method": "r²SCAN+rVV10", "program": "dft", "energy_above_hull_meV_per_atom": 13, "magnetic_order": "none"}, "notes_on_the_results": {"notes": ["The remaining notes are on the crystal's structure and ground state.", "Learned potentials relaxed some other structures of this formula and put them higher, and DFT didn't calculate them, so one may still be lower."]}, "run_times": {"this_property": ["The learned potential PET-OMat, first guess at the structure, which DFT may not use (14 atoms): 13 s on 4 vCPUs (AMD EPYC).", "The learned potential PET-OMat, screening and relaxations of candidate slabs, 3 runs (at most 128 atoms): from 94 s (1 face) to 7.0 min (14 faces) on 16 vCPUs (AMD EPYC), summing to 11 min.", "r²SCAN+rVV10 relaxation in a fixed cell, 6 runs (cell with vacuum): from 15 s (28 atoms, 12 k-points, 6 steps) to 2.0 min (70 atoms, 8 k-points, 7 steps) on 16 vCPUs (AMD EPYC), summing to 5.3 min.", "r²SCAN+rVV10 single point, 7 runs (cell with vacuum): from 13 s (28 atoms, 20 k-points) to 57 s (70 atoms, 10 k-points) on 16 vCPUs (AMD EPYC), summing to 3.8 min.", "r²SCAN+rVV10 single point, 5 runs: from 17 s (28 atoms, 6 k-points, cell with vacuum) to 46 s (42 atoms, 3 k-points, cell with vacuum) on 4 vCPUs (AMD EPYC), summing to 2.1 min.", "r²SCAN+rVV10 single point with band energies, 3 runs (cell with vacuum): from 54 s (42 atoms, 20 k-points, bands at 26 k-points) to 2.5 min (70 atoms, 10 k-points, bands at 26 k-points) on 16 vCPUs (AMD EPYC), summing to 5.5 min.", "r²SCAN+rVV10 single point with band energies, 2 runs (14 atoms, bands at 1 k-point): 9 s (25 k-points) and 12 s (36 k-points) on 4 vCPUs (AMD EPYC).", "HSE06 single point with band energies (14 atoms, 25 k-points, bands at 3 k-points): 29 s on 16 vCPUs (AMD EPYC).", "HSE06 single point, 3 runs (cell with vacuum): from 39 s (28 atoms, 6 k-points) to 1.9 min (56 atoms, 3 k-points) on 16 vCPUs (AMD EPYC), summing to 3.6 min.", "Together these used 8.1 vCPU-hours.", "These runs were for 3 cuts of its faces together."]}}